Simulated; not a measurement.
{"formula": "NiFeGaO4", "space_group": "P4_122", "property": "orbital make-up of the electronic states", "method": {"name": "r²SCAN+U (U = 2.4 eV on Ni and 2.5 eV on Fe), with Löwdin's projections of the states", "program": "our DFT code", "known_error": "In our tests on eleven compounds of Cr to Ni, VASP's U, which acts on other orbitals than our DFT code's, gave the d states 1 to 9 points more of the valence edge, in one made the lowest empty state another band's, and moved the d states' centre up by up to 0.4 eV and the anion's p down by up to 0.6 in the five where those were compared, while another choice of orbitals often changes a share by 10 to 60% of itself."}, "notes": ["Our DFT code projects the states on free atoms' orbitals, made orthogonal by Löwdin's method, and our own script averages over energy, so counts and shares are approximate.", "A shell's centre is the mean energy of the middle 80% of its filled states, over all its element's atoms, and its marks are the means around their 10% and 90% points. Its count includes its share of the bonds, so a formally empty shell has one too.", "What a shell has below the lowest energy that is counted, as in the 2s bands of N, O and F, is left out, so its count can be short.", "Energies are from the valence-band top, and states are counted down to −12 eV, or −17 for Ga 4s. A shell may have gaps between its marks, so its centre is a mean and needn't be a level. Weight in a distant band can pull a mark far out, and the centre too.", "The U lowers the filled states of the shell that it acts on and raises the empty ones, so these figures depend on its size.", "The shares of the highest filled and the lowest empty state are means over any states that are degenerate with them. Those within 0.3 eV can differ, since a flatter band nearby can outweigh that state.", "The rest of the states lies in shells that aren't named, such as most elements' outer s, or in no orbital, as between the atoms. Most metals' empty p shells aren't projected on, so their neighbours' counts and shares take in part of that weight.", "The remaining notes are on the crystal's structure and ground state.", "In our tests on oxides, the gap in r²SCAN with a U missed measured ones by 0.5 eV on average, and was about as often too wide as too narrow.", "r²SCAN+U can choose the wrong magnetic order, or give one to a crystal that really has none."], "values": {"filled_shells": {"Ni 3d": {"electrons_per_atom": 8.2, "centre_eV": -2.55, "lower_mark_eV": -5.2, "upper_mark_eV": -0.8}, "Fe 3d": {"electrons_per_atom": 5.6, "centre_eV": -6.02, "lower_mark_eV": -7.5, "upper_mark_eV": -2.2}, "Ga 4s": {"electrons_per_atom": 0.5, "centre_eV": -6.36, "lower_mark_eV": -7.8, "upper_mark_eV": -3.3}, "Ga 4p": {"electrons_per_atom": 0.7, "centre_eV": -4.3, "lower_mark_eV": -6.5, "upper_mark_eV": -1.7}, "O 2p": {"electrons_per_atom": 5.1, "centre_eV": -3.21, "lower_mark_eV": -6.1, "upper_mark_eV": -0.8}}, "shares_within_0.3_eV_of_the_valence_band_top_percent": {"O 2p": 73, "Ni 3d": 19, "Fe 3d": 6, "the rest": 2}, "shares_within_0.3_eV_of_the_conduction_band_bottom_percent": {"Fe 3d": 89, "O 2p": 5, "Ga 4s": 2, "Ni 3d": 1, "Ga 4p": 1, "the rest": 2}, "shares_of_the_highest_filled_state_percent": {"O 2p": 75, "Ni 3d": 16, "Fe 3d": 7, "the rest": 1}, "shares_of_the_lowest_empty_state_percent": {"Fe 3d": 83, "Ga 4s": 6, "O 2p": 4, "Ni 3d": 2, "the rest": 5}}, "structure": {"cell": {"a": 5.891, "c": 8.324}, "sites": [["Ni", "4a", 0, 0.2459, 0], ["Fe", "4b", 0.5, 0.2397, 0], ["Ga", "4c", 0.2518, 0.2518, 0.375], ["O", "8d", 0.0078, 0.2546, 0.7519], ["O", "8d", 0.2558, 0.4896, 0.993]], "relaxed_in": "r²SCAN+U (U = 2.4 eV on Ni and 2.5 eV on Fe)", "starting_structure": "a guess, made by putting other elements into another crystal's structure, and relaxing or resizing it with learned potentials"}, "ground_state": {"method": "r²SCAN+U", "program": "our DFT code", "energy_above_hull_meV_per_atom": 16, "magnetic_order": "antiferromagnetic"}, "run_times": {"this_property": ["Our DFT code, r²SCAN+U single point with density of states (56 atoms, 3×3×3 k-mesh, 7×7×7 k-mesh for the density of states, spin-polarised): 8.3 min on 16 vCPUs (AMD EPYC)."]}}